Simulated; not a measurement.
{"formula": "Rb2Nb6VCl18", "space_group": "R-3", "property": "magnetic ground state among collinear orders", "method": {"name": "r²SCAN+U (U = 1 eV on V)", "program": "dft", "known_error": "On oxides and halides with a U in our tests, it told rightly whether a magnet has a net moment or is an antiferromagnet in 158 of 184, missed measured ordered moments by 0.3 μB on average, and gave an order to 10 of 11 that really have none. Its competing phases and elements may have used one too. Put on one zero, their energies agreed within 0.13 meV per atom in nine of ten, but about one magnetic run in fifty ended in another state."}, "notes": ["The moments are spins alone, and a site's is that within a sphere whose radius is about 0.4 of its atom's shortest bond.", "In our tests on five chlorides and bromides, the gap in r²SCAN with a U was up to 1.5 eV too narrow."], "caution": "Some of these results are doubtful; see the notes after them.", "values": {"magnetic_order": "ferromagnetic", "kind_of_order_is_decided_in_this_method": false, "net_moment_μB_per_formula_unit": 3.0, "magnetisation_T": 0.056, "site_moments_μB": {"V": 2.55}, "list_of_orders": [{"order": "spins opposed in none of the V–V pairs at 9.26 Å and all at 10.01 Å", "energy_meV_per_magnetic_atom": -0.1}, {"order": "spins opposed in 2/3 of the V–V pairs at 9.26 Å and 1/3 at 10.01 Å", "energy_meV_per_magnetic_atom": 0.0}, {"order": "parallel spins", "energy_meV_per_magnetic_atom": 0}, {"order": "spins opposed in 2/3 of the V–V pairs at 9.26 Å and 2/3 at 10.01 Å", "energy_meV_per_magnetic_atom": 0.0}]}, "structure": {"cell": {"a": 9.256, "c": 25.409}, "sites": [["Rb", "6c", 0, 0, 0.277], ["Nb", "18f", 0.045, 0.2009, 0.5469], ["V", "3a", 0, 0, 0], ["Cl", "18f", 0.0242, 0.2374, 0.9418], ["Cl", "18f", 0.0471, 0.2469, 0.1672], ["Cl", "18f", 0.0521, 0.2364, 0.3894]], "relaxed_in": "r²SCAN+U (U = 1 eV on V)", "starting_structure": "a calculated one from the Materials Cloud three-dimensional crystals database, as copied in the data set Massive Atomic Diversity"}, "ground_state": {"method": "r²SCAN+U", "program": "dft", "energy_above_hull_meV_per_atom": 0}, "notes_on_the_results": {"notes": ["By their coarse meshes of k-points, the list's energies can be several meV off.", "The magnetic order is undecided, since the lowest states are too close to rank with confidence. One of them has opposed spins and no net moment, and the values are for another. The spins lie 9.3 Å or more apart and hardly couple, so they would be paramagnetic at all but the lowest temperatures.", "No state is clearly lower than this one, of those found from five collinear starts. The list's distances and energies, per V, are from rougher runs with fewer k-points, on the structure relaxed from parallel spins. With the full k-points, and relaxed only where that promised a gain, the best other state lies 0.1 meV per V lower. That is so slight that parallel spins are shown by convention. The list leaves out the state without moments, which lies at +3016."]}}